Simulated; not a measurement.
{"formula": "ZnSiSb2", "space_group": "I-42d", "property": "quasiparticle band gap", "method": {"name": "G₀W₀ from r²SCAN, without phonons or spin–orbit coupling, but for the values that name the coupling", "program": "dft", "known_error": "In our tests on 16 semiconductors with heavy atoms, none an oxide, G₀W₀ from r²SCAN missed the measured band gap by 0.2 eV on average without spin–orbit coupling, and by 0.13 with it."}, "notes": ["For the gap with spin–orbit coupling, each band edge is moved as the coupling moves it in r²SCAN.", "The DFT code gives the quasiparticle levels, and our own scripts extrapolate them in plane waves and k-points and interpolate them onto a denser mesh of k-points.", "Coordinates of k are in the reciprocal axes of the conventional cell."], "caution": "Some of these results are doubtful; see the notes after them.", "values": {"band_gap_eV": 1.24, "gap_type": "indirect", "valence_top_at": "Γ", "conduction_bottom_at": "zone-boundary point k = (0.5, 0.5, 0)", "least_direct_gap_eV": 1.4, "least_direct_gap_at": "Γ", "numerical_error_eV": 0.06, "quasiparticle_weight_at_valence_top": 0.77, "quasiparticle_weight_at_conduction_bottom": 0.78, "gap_between_the_same_states_in_r²SCAN_eV": 0.85, "gap_between_the_same_states_with_bare_exchange_eV": 5.4, "band_gap_with_spin_orbit_eV": 1.06, "least_direct_gap_with_spin_orbit_eV": 1.24}, "structure": {"cell": {"a": 6.038, "c": 11.898}, "sites": [["Zn", "4a", 0, 0, 0], ["Si", "4b", 0, 0, 0.5], ["Sb", "8d", 0.2541, 0.25, 0.125]], "relaxed_in": "r²SCAN+rVV10", "starting_structure": "a calculated one from the Alexandria database"}, "ground_state": {"method": "r²SCAN+rVV10", "program": "dft", "energy_above_hull_meV_per_atom": 40, "band_gap_eV": 0.83, "band_gap_with_spin_orbit_eV": 0.64, "magnetic_order": "none"}, "notes_on_the_results": {"notes": ["Those differ slightly, which adds to the error of any difference between the runs, and can by itself fail a check.", "G₀W₀ starts from r²SCAN without rVV10, whose gap on this structure is 0.85 eV.", "On 64 k-points, with the screening and the empty bands cut off at 100 eV, G₀W₀'s gap is an unconverged 1.21 eV. Extrapolating the mesh, from 32 and 64 points, changes that by +0.03 eV. Extrapolating the basis, by runs with harder PAW files and cutoffs of up to 260 eV on a coarser mesh, and by a remainder that is fitted to higher cutoffs in small cells, changes it by 0.00 eV. The numerical error is about ±0.06 eV, mostly from the basis."]}, "run_times": {"this_property": ["G₀W₀@r²SCAN quasiparticle energies with their ground state, 2 runs (8 atoms, 538 bands, 100 eV screening cutoff): 9 s (4 k-points) and 26 s (32 k-points) on 4 vCPUs (AMD EPYC).", "G₀W₀@r²SCAN quasiparticle energies with their ground state (8 atoms, 4×4×4 k-mesh, 538 bands, 100 eV screening cutoff): 28 s on 16 vCPUs (AMD EPYC).", "G₀W₀@r²SCAN quasiparticle energies with their ground state, 2 runs (8 atoms, 4 k-points): 46 s (596 bands, 105 eV screening cutoff) and 4.0 min (1,110 bands, 165 eV screening cutoff) on 4 vCPUs (AMD EPYC).", "G₀W₀@r²SCAN quasiparticle energies with their ground state (8 atoms, 4 k-points, 2,131 bands, 260 eV screening cutoff): 5.5 min on 16 vCPUs (AMD EPYC).", "r²SCAN+rVV10 single point with band energies (8 atoms, 5×5×5 k-mesh, bands at 10 k-points): 10 s on 4 vCPUs (AMD EPYC).", "r²SCAN single point, 2 runs (8 atoms): 7 s (75 k-points) and 12 s (200 k-points) on 4 vCPUs (AMD EPYC).", "r²SCAN single point with band energies, 2 runs (8 atoms, 5×5×5 k-mesh): 12 s (bands at 24 k-points) and 17 s (bands at 70 k-points) on 4 vCPUs (AMD EPYC).", "r²SCAN+SOC single point with band energies (8 atoms, 75 k-points, with a search for the band edges over many further k-points): 13 s on 16 vCPUs (AMD EPYC).", "r²SCAN single point with band energies (8 atoms, 5×5×5 k-mesh, bands at 1 k-point): 7 s on 4 vCPUs (AMD EPYC).", "r²SCAN+rVV10 single point with band energies (8 atoms, 5×5×5 k-mesh, bands at 1 k-point): 8 s on 4 vCPUs (AMD EPYC).", "Together these used 2.1 vCPU-hours."]}}